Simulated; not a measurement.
{"formula": "Sr4Sn4O11", "space_group": "P1", "property": "Mössbauer parameters", "of": {"nucleus": "119Sn"}, "method": {"name": "r²SCAN", "program": "dft", "known_error": "In our tests its isomer shifts missed 27 measured ones by 0.12 mm/s on average, and its splittings were typically a quarter off, and too large for tin(II)."}, "notes": ["The parameters are for atoms at rest. Velocities are for the γ ray of 23.87 keV. The splitting has the sign of eQVzz, for the excited level's tabulated quadrupole moment Q of −132 mb (Stone, IAEA, INDC(NDS)-0833, 2021). A site's number counts its element's sites in the structure's order.", "The isomer shift is against CaSnO₃ or SnO₂, from the density at the nucleus by a straight line that is fitted to the measured shifts of 27 sites. How well it ranks similar crystals hasn't been tested.", "Spin–orbit coupling is left out, which can move the gradients at and beside Sn. In our tests it moved some heavy elements' by next to nothing, and Bi's in Bi₂Se₃ by over half.", "Where the asymmetry is near 1, the signs and Vzz's axis say little.", "The remaining notes are on the crystal's structure and ground state.", "The gap of an oxide of Zn, Cd, In or tetravalent Sn in r²SCAN is often half the real one."], "values": {"sites": {"Sn1": {"isomer_shift_mm_per_s": 0.11, "quadrupole_splitting_mm_per_s": 0.5, "Vzz_1e21_V_per_m2": -5.31, "asymmetry": 0.93, "Vzz_axis": "towards a neighbouring O"}, "Sn2": {"isomer_shift_mm_per_s": 0.44, "quadrupole_splitting_mm_per_s": 1.03, "Vzz_1e21_V_per_m2": -11.8, "asymmetry": 0.58, "Vzz_axis": "towards a neighbouring O"}, "Sn3": {"isomer_shift_mm_per_s": 1.81, "quadrupole_splitting_mm_per_s": 1.46, "Vzz_1e21_V_per_m2": -17.1, "asymmetry": 0.4, "Vzz_axis": "towards a neighbouring O"}, "Sn4": {"isomer_shift_mm_per_s": 0.14, "quadrupole_splitting_mm_per_s": 0.74, "Vzz_1e21_V_per_m2": -7.89, "asymmetry": 0.9, "Vzz_axis": "towards a neighbouring O"}}, "mean_isomer_shift_mm_per_s": 0.63}, "structure": {"cell": {"a": 5.747, "b": 5.7, "c": 8.214, "alpha": 89.32, "beta": 90.28, "gamma": 88.17}, "sites": [["Sr", "1a", 0, 0, 0], ["Sr", "1a", 0.005, 0.0402, 0.4917], ["Sr", "1a", 0.5056, 0.5621, 0.4919], ["Sr", "1a", 0.5125, 0.5194, 0.0011], ["Sn", "1a", 0.0113, 0.5227, 0.246], ["Sn", "1a", -0.0056, 0.5351, 0.747], ["Sn", "1a", 0.491, 0.0545, 0.7406], ["Sn", "1a", 0.5094, 0.0286, 0.2449], ["O", "1a", 0.0768, 0.531, -0.0051], ["O", "1a", 0.2262, 0.8054, 0.2761], ["O", "1a", 0.2371, 0.7741, 0.7084], ["O", "1a", 0.2952, 0.3114, 0.2906], ["O", "1a", 0.4427, 0.0465, 0.0028], ["O", "1a", 0.5812, -0.0035, 0.4863], ["O", "1a", 0.7291, 0.7407, 0.2074], ["O", "1a", 0.7179, 0.758, 0.7822], ["O", "1a", 0.8205, 0.2385, 0.7722], ["O", "1a", 0.7966, 0.2431, 0.2139], ["O", "1a", 0.9478, 0.5096, 0.4964]], "relaxed_in": "r²SCAN", "starting_structure": "a calculated one from the Open Quantum Materials Database"}, "ground_state": {"method": "r²SCAN", "program": "dft", "energy_above_hull_meV_per_atom": 76, "magnetic_order": "none"}, "notes_on_the_results": {"notes": ["By Löwdin's projections, Sn2's valence shell holds 0.83 s and 1.56 p electrons, of which the p orbital along the axis of Vzz holds 0.51 electrons, and the two across it 0.52 each on average; Sn3's valence shell holds 1.18 s and 1.61 p electrons, of which the p orbital along the axis of Vzz holds 0.70 electrons, and the two across it 0.46 each on average; Sn4's valence shell holds 0.76 s and 1.50 p electrons, of which the p orbital along the axis of Vzz holds 0.51 electrons, and the two across it 0.50 each on average. These counts move charge from anions to cations, so they compare only between sites with like neighbours, and to about 0.03 electron. In our tests such counts followed large changes of a gradient, but not always those of about 10%. In a few test crystals an s electron was worth about +3.6 mm/s of shift, and a p electron −0.4."]}, "run_times": {"this_property": ["r²SCAN single point with electric field gradients (19 atoms, 150 k-points): 18 s on 16 vCPUs (AMD EPYC).", "r²SCAN single point (19 atoms, 150 k-points): 26 s on 16 vCPUs (AMD EPYC).", "Together these used 12 vCPU-minutes."]}}